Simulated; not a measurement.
{"property": "migration barrier, by several methods", "host": "Si2N2O", "host_structure": "orthorhombic", "defect": "interstitial H", "charge": -1, "unpaired_electrons": 0, "definition": "The highest point of the lowest path that was found on which the guest can travel without end in at least one direction, counted from the defect's lowest form (a form is a relaxed local minimum), at a fixed charge and spin. As for diffusion in equilibrium, the path needn't pass through that form, though a guest that starts there has to get out of it first. The guest may take a host atom's site while that atom stays beside it (within 3.3 Å for the lowest form, unless the path has a lower one, and about 4.7 Å on the way, or 0.3 Å more in the larger cell). It leaves out the energy to form the defect, and any trapping at others. That path is r²SCAN's, for travel along [0 1 0]. A rough first look in r²SCAN tried the charges +1 and −1. This one was taken as the lowest of those over part of the gap. It needn't be the stable one at a given Fermi level.", "in_every_method": "The structures are r²SCAN's, in fixed supercells on the host's r²SCAN lattice, and the other methods' values are at those. A method shares the doubts of those that it builds on. There is no zero-point, thermal or spin–orbit term, and the two functionals have no added dispersion term. The values are for supercells with no spin polarisation, and a state with opposite moments on two parts of the defect can be lower. A charged cell has a uniform background, and no correction, which would nearly cancel in a barrier.", "check_against_measurements": "The only measured barriers of interstitials in oxides were of H, Li and He in TiO₂, SnO₂ and In₂O₃. The methods agreed far better with each other than with those. The search can miss a lower form or path, which no later method would mend, and a measured barrier can include trapping or be along a harder direction.", "methods": [{"method": "r²SCAN", "program": "dft", "how": "Plane-wave PAW DFT, on the host's r²SCAN lattice, with the supercell fixed and all atoms free. Forms were relaxed from many starts and joined by climbing-image elastic bands, in r²SCAN at 420 eV, in 80 sites with one mean-value k-point. The search then went on from its low forms and hops in 240 sites with the Γ point. In all it took 92 relaxations and 64 bands in r²SCAN. r²SCAN's barrier is from single points on the deciding structures, at 520 eV with one mean-value k-point. Those runs were made earlier, and aren't among the times below.", "known_error": "It missed 5 measured barriers in oxides by 0.42 eV on average (at worst 1.16 too low).", "barrier_eV": 0.92}, {"method": "HSE06", "program": "dft", "how": "r²SCAN's value, plus the change from r²SCAN to HSE06 in self-consistent single points, in 80 sites at 520 eV with one mean-value k-point.", "known_error": "It missed 5 measured barriers in oxides by 0.44 eV on average (at worst 1.17 too low).", "barrier_eV": 0.92}, {"method": "RPA+ on r²SCAN's orbitals", "program": "dft", "how": "r²SCAN's value, plus the change from r²SCAN to exact exchange with random-phase correlation and a local short-range correction, evaluated once on r²SCAN's orbitals. That is for the whole cell of 80 sites at 500 eV, without the cores' correlation, at the one k-point (½, ½, 0).", "known_error": "It missed 5 measured barriers in oxides by 0.47 eV on average (at worst 1.16 too low). Another k-point moved its change by up to 0.24 eV in a test with a small gap, and by 0.03 or less in four others.", "barrier_eV": 0.94, "each_run_with_its_scf": ["7.7 minutes on 32 vCPUs, with 16 GiB", "7.6 minutes on 32 vCPUs, with 16 GiB"]}, {"method": "RPA+ on HSE06's orbitals", "program": "dft", "how": "HSE06's value, plus the change from HSE06 to exact exchange with random-phase correlation and a local short-range correction, evaluated once on HSE06's orbitals. That is for the whole cell of 80 sites at 500 eV, without the cores' correlation, at the one k-point (½, ½, 0).", "known_error": "It missed 5 measured barriers in oxides by 0.47 eV on average (at worst 1.16 too low). Other k-points moved its change by up to 0.05 eV in five hops in Si and Ge.", "barrier_eV": 0.95, "each_run_with_its_scf": ["9.4 minutes on 32 vCPUs, with 24 GiB", "9.8 minutes on 32 vCPUs, with 24 GiB"]}, {"method": "CCSD(T) embedded in RPA+", "program": "dft", "how": "The value in RPA+ on HSE06's orbitals, plus the change when coupled cluster with singles, doubles and perturbative triples replaces it for 58 electrons on and around 1 H, 6 Si, 3 O and 4 N, in the same cell and at the same k-point. It keeps about 8 to 11 virtual natural orbitals for each occupied one, with an MP2 correction for more. The rest of the crystal stays in RPA+.", "known_error": "It missed 5 measured barriers in oxides by 0.46 eV on average (at worst 1.13 too low). A larger region or more virtual orbitals moved it by up to 0.03 eV in five simple closed-shell hops.", "barrier_eV": 0.95, "each_run_with_its_scf_and_rpa": ["27.2 minutes on 32 vCPUs, with 37 GiB", "27.3 minutes on 32 vCPUs, with 36 GiB"]}], "warnings_in_those_runs": {"correlation_precision": "With these settings, the correlated method runs partly below double precision."}, "structures": {"about": "r²SCAN's places in the smaller cell, in Å, of the atoms near the change, at the minimum and then at the saddle, where like atoms are paired by nearness. The saddle needn't lie beside the minimum, so the arrows needn't show a single hop, and an atom's periodic image may be nearer to the guest than the place that is shown. A star marks CCSD(T)'s region.", "unit_cell_ang": [[8.884, 0.0, 0.0], [0.0, 5.501, 0.0], [0.0, 0.0, 4.856]], "supercell_ang": [[8.884, -5.501, 0.0], [8.884, 5.501, 0.0], [0.0, -5.501, 9.712]], "atoms": ["H* 0.00 0.00 0.00 → 0.67 -1.43 0.25", "Si* -0.66 -1.24 -0.58 → -0.65 -1.52 -0.75", "Si* 2.31 -1.61 -0.77 → 1.99 -1.52 -0.75", "O* 0.80 -1.56 -1.31 → 0.67 -1.23 -1.80", "N* -1.27 -1.69 1.04 → -1.34 -1.71 0.94", "N* 2.60 -1.71 0.93 → 2.69 -1.71 0.94", "N* -1.84 -0.28 -1.46 → -1.78 -0.31 -1.42", "O* 0.66 -3.55 1.51 → 0.67 -3.49 1.53", "N* -1.89 1.10 1.04 → -1.84 1.06 0.99", "Si* -2.16 1.21 -0.67 → -2.21 1.19 -0.69", "O* 0.65 2.01 1.52 → 0.67 1.96 1.50", "Si* 2.23 -3.22 1.70 → 2.26 -3.17 1.73", "Si* -0.92 -3.18 1.75 → -0.91 -3.17 1.73", "Si* -2.19 -0.44 1.77 → -2.21 -0.47 1.72", "N -1.26 -2.95 -1.38 → -1.20 -3.07 -1.43", "N 2.76 -3.10 -1.50 → 2.54 -3.07 -1.43", "Si -0.93 2.32 1.76 → -0.90 2.29 1.74", "N -1.26 2.48 -1.42 → -1.29 2.45 -1.44", "N 3.22 -0.31 -1.46 → 3.12 -0.31 -1.42"]}, "run_times": ["r²SCAN single point, in the DFT code, 2 runs (81 atoms): 7 to 9 s each on 16 vCPUs (AMD EPYC).", "HSE06 single point, in the DFT code, 2 runs (81 atoms): 26 to 29 s each on 16 vCPUs (AMD EPYC).", "RPA+ single point on r²SCAN's orbitals, in the DFT code, 2 runs (81 atoms): 455 to 462 s each on 32 vCPUs (AMD EPYC).", "RPA+ single point on HSE06's orbitals, in the DFT code, 2 runs (81 atoms): 567 to 590 s each on 32 vCPUs (AMD EPYC).", "CCSD(T) within RPA+ single point on HSE06's orbitals, in the DFT code, 2 runs (81 atoms): 1,635 to 1,637 s each on 32 vCPUs (AMD EPYC)."]}